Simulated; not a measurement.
{"defect": "a vacancy of O", "place": "3.6 Å from the electrode's outer plane at interface 2, in the orthorhombic Hf₀.₅Zr₀.₅O₂", "stack": "orthorhombic Hf₀.₅Zr₀.₅O₂ between TiN(111) electrodes", "series": ["A vacancy of O (3-fold in the interior), in a stack of orthorhombic Hf₀.₅Zr₀.₅O₂ between TiN(111) electrodes, by its depth"], "model": "The clean cell has 356 atoms and an area of 160 Å², with sides of 15.2 and 10.5 Å. It repeats the electrode and the oxide with no vacuum, so it's a shorted capacitor with two interfaces, whose outer planes of metal are 17.9 Å apart. The electrode is 7 atomic planes of rock-salt TiN(111), ending in Ti. It's strained by +1.6% and +1.3% in the plane, to fit the oxide, which has r²SCAN's lattice. The oxide has its exact formula, with no further oxygen for the electrode. Its interior is polarised across the layers, from interface 2 towards interface 1, and its planes of Hf and Zr alternate. From interface 1 to 2, its planes of 12 cations have 12, 24, 24, 24, 24, 24 and 12 O atoms before, between and after them. The learned potential PET-MAD annealed its faces from 2200 K, with springs that kept the electrode whole and the layers from mixing. r²SCAN took the lowest of 3 such stacks, tried 28 local disturbances on it (none of the last round lowered it by over 0.06 eV), and relaxed its atoms and period. It is one model, and a real interface has many structures.", "method": "Plane-wave PAW DFT, with waves that fade out about a cutoff of 510 eV and end at 561, a shifted 2×2×1 k-mesh and 0.2 eV of Gaussian smearing, extrapolated to none. The meta-GGA r²SCAN and the screened hybrid HSE06 each relaxed all the atoms, and the meta-GGA LAK is a single point on r²SCAN's structures. Each functional's last run had a search for lower electronic states, and a free spin unless a note says otherwise. A hybrid gives the oxide the widest gap of these, and is the least suited to the metal. The learned potential PET-MAD relaxed 8 starts at this site. r²SCAN relaxed 1 of the resulting forms and the unrelaxed site, and then the lowest with its ions moved as for a higher and a lower charge. HSE06 began from r²SCAN's lowest, from any near rival of another charge, from the unrelaxed site, and with those moves if a level lay near the Fermi level. Before r²SCAN's lowest form was chosen, another learned potential relaxed 64 distortions of the best so far, which gave no new form to try. The lattice is the clean stack's. Every formation energy includes r²SCAN's step to a 4×4×1 mesh, which is +0.00 eV. The oxide's band edges are its bulk's in the same functional, lined up by the potential at its inner atoms. The cell is neutral, so any charge on the defect comes from the electrodes, whose Fermi level sets it. Every value is for this cell's 6.3 × 10¹³ defects per cm², with no correction to a lone defect. Inside the oxide that density favours smaller charges, lowers a positive defect's levels and raises a negative one's. No value has vibrations or temperature.", "known_errors": "Against 10 measured barriers for electrons, in stacks with stoichiometric interfaces, HSE06 was 1.34 eV off on average (42% of their size), mostly too low. That failed our check, as it did no better between like cases than predicting no change. Against 8 measured barriers for electrons, in stacks with oxidised interfaces, HSE06 was 0.80 eV off on average (25% of their size), mostly too low. That failed our check, as it did no better between like cases than predicting no change. A defect's shift of the barrier had the measured sign in 9 of 9 cases in HSE06, as a median over sites, though 7 of those medians were under 0.1 eV. No formation energy or size of a shift was checked. Where this model's barriers differ from a real gate's, a defect inside the oxide can take another charge there, and its energy differs by about its charge times that. In r²SCAN, doubling the cell's area (at one k-point) lowered the formation energies of charged defects inside the oxide by 0.07 to 0.21 eV in HfO₂ (four cases, averaging 3.5% of their mean size) and by 0.4 to 0.5 eV in SiO₂ (three, 23%). It moved two in amorphous Al₂O₃ by −0.1 and +0.7 eV, the second of which had rebuilt the small cell's glass, and two at an interface by up to 0.06 eV. A harder search, from other random starts, agreed within 0.02 eV in 22 of 23 sampled cases, and lowered one O vacancy in a glass by 1.4 eV (23%). Both used only PET-MAD. Further starts from another learned potential lowered 5 of 50 cases by over 0.1 eV, by a median of 0.4 eV (19%) and up to 4.8, and the method says whether this case had those. No search annealed, so a lower form can still be missed, above all in a glass.", "notes": ["In LAK and r²SCAN the oxide's inner atoms hold a little charge at the Fermi level, in the tails of the electrode's states or in states of their own.", "With a free spin HSE06 makes a false magnet of this electrode (0.10 μB on its average atom), which its values here include.", "In HSE06 and LAK the spins of far atoms differ from the clean stack's, which adds noise to that energy."], "conventions": "A formation energy exchanges atoms with O₂ molecules. Edges and peaks count from the Fermi level, and the near atoms' places from the defect, with z rising through the oxide from interface 1 to 2. The barrier runs from the Fermi level to the oxide's conduction edge, and HSE06's is for its own relaxed stack. The bands' shift fades towards a far electrode because the two are shorted. The barrier's shift follows that of the bands back to the nearer interface, and a positive one raises the electrode's effective work function. A peak is one in the density of Kohn–Sham states on the oxide's atoms near the defect, between −5 and +2.8 eV, and isn't a charge transition level. An orbital of both spins that lay wholly on those atoms would count as two states. The energy of moving this site's O atom elsewhere is the vacancy's formation energy plus that of the O in its new place, in a separate cell with r²SCAN's structure, so the two don't interact. A negative scavenging energy means that the electrode's interior would take it. An O that is added at the interface often takes another's site and pushes that one along it or into the oxide, so its energy depends on this model's structure.", "the_site_in_the_clean_stack_in_r²SCAN": [{"atom": "O325", "bonds_angstrom": ["Hf 1.99", "Zr 2.13", "Hf 2.15"], "bader_charge": -1.34}], "formation_energy_eV": {"HSE06": 6.21, "LAK": 6.22, "r²SCAN": 6.42}, "scavenging_energies_eV": {"between the electrode's inner atoms": {"HSE06": 7.49, "LAK": 7.72, "r²SCAN": 7.57}, "in a vacancy of N that the electrode already has": {"HSE06": 1.83, "LAK": 1.46, "r²SCAN": 1.56}}, "moving_its_O_to_the_nearer_interface_eV": {"HSE06": 0.71, "LAK": 0.43, "r²SCAN": 0.59}, "electron_barrier_of_the_clean_interface_eV": {"HSE06": 0.81, "LAK": 0.54, "r²SCAN": 0.55}, "shift_of_that_barrier_eV": {"HSE06": 0.04, "LAK": 0.06, "r²SCAN": 0.06}, "agreement_of_the_functionals": {"formation_energy": "the same sign in all, with a spread of 0.21 eV, or 3% of its mean size", "shift_of_the_barrier": "the same sign in all, with a spread of 0.02 eV"}, "relaxed_structure": {"HSE06": {"bonds_angstrom": {"Hf337": {"O328": 2.06, "O316": 2.13, "O313": 2.19, "Ti16": 2.99, "Ti17": 3.51, "Hf339": 3.56}, "Zr301": {"O291": 2.02, "O317": 2.13, "O283": 2.14, "O290": 2.14, "O319": 2.29, "O282": 2.38}, "Hf339": {"O326": 2.04, "O319": 2.13, "O355": 2.17, "O315": 2.23, "O352": 2.34, "Hf337": 3.56}}, "distances_across_the_vacancy_angstrom": {"Zr301–Hf339": {"now": 3.54, "clean": 3.51}, "Hf337–Zr301": {"now": 3.44, "clean": 3.59}, "Hf337–Hf339": {"now": 3.56, "clean": 3.72}}, "broken_bonds_angstrom": {"Hf337–O350": 2.98}, "largest_move_of_a_host_atom_angstrom": {"within 5 Å": 0.2, "beyond": 0.07}, "near_atoms_angstrom": {"Hf337": [-1.39, -0.86, 0.76], "Zr301": [1.05, -0.7, -1.66], "Hf339": [1.09, 1.69, 0.95], "O319": [2.39, 0.59, -0.32], "O328": [-0.46, -2.56, 0.06], "O326": [-0.46, 2.6, -0.02], "O316": [-2.6, 0.57, -0.24], "O290": [0.09, 1.02, -2.5], "O355": [1.74, 0.03, 2.2], "Zr302": [-1.52, 1.84, -1.63], "O317": [2.05, -2.04, -0.33], "O291": [-0.54, -1.62, -2.49], "O313": [-2.9, -2.01, -0.34], "Hf341": [3.38, -0.95, 0.92], "Ti17": [-0.12, 0.86, 3.54], "O283": [2.46, 0.28, -2.93], "Hf340": [1.13, -3.56, 0.92], "O315": [2.05, 3.24, -0.33], "Ti16": [-1.68, -1.73, 3.6], "O282": [2.14, -2.37, -2.95], "O352": [2.78, 2.69, 2.24]}}, "r²SCAN": {"bonds_angstrom": {"Hf337": {"O328": 2.06, "O316": 2.12, "O313": 2.21, "Ti16": 3.0, "Ti17": 3.47, "Hf339": 3.51}, "Zr301": {"O291": 2.02, "O317": 2.14, "O290": 2.15, "O283": 2.15, "O319": 2.3, "O282": 2.35}, "Hf339": {"O326": 2.03, "O319": 2.13, "O355": 2.17, "O315": 2.24, "O352": 2.4, "Hf337": 3.51}}, "distances_across_the_vacancy_angstrom": {"Zr301–Hf339": {"now": 3.52, "clean": 3.5}, "Hf337–Zr301": {"now": 3.43, "clean": 3.6}, "Hf337–Hf339": {"now": 3.51, "clean": 3.72}}, "broken_bonds_angstrom": {"Hf337–O350": 3.04}, "largest_move_of_a_host_atom_angstrom": {"within 5 Å": 0.25, "beyond": 0.07}}}, "other_minima_without_the_electronic_search": {"HSE06": [{"eV_higher": 0.05, "spin_in_the_oxide_muB": 0.4}]}, "electrons": {"HSE06": {"oxide_edges_nearest_the_defect_in_the_clean_stack_eV": {"valence": -4.76, "conduction": 0.8}, "those_edges_as_the_layer_of_defects_shifts_them_eV": {"valence": -4.76, "conduction": 0.81}, "peaks_that_it_adds_in_that_gap": [{"eV": -1.41, "state": "filled", "states_on_the_near_atoms": 1.3, "mostly_on": ["Hf337", "Zr301", "Hf339"]}, {"eV": 0.66, "state": "empty", "states_on_the_near_atoms": 0.5, "mostly_on": ["Hf337", "Hf339"]}], "bader_electrons_gained_by_the_electrode": 0.04, "bader_charges": {"Hf337": 1.23, "Zr301": 2.37, "Hf339": 2.0}, "their_changes_from_the_clean_stack": {"Hf337": -0.69, "Zr301": -0.36, "Hf339": -0.27}, "spin_on_the_near_atoms_muB": 1.17, "shift_of_the_oxide's_bands_eV_by_distance_from_that_interface": {"4 Å": 0.01, "7 Å": 0.02, "9 Å": 0.01, "12 Å": 0.01, "14 Å": 0.0}}, "LAK": {"oxide_edges_nearest_the_defect_in_the_clean_stack_eV": {"valence": -4.04, "conduction": 0.54}, "those_edges_as_the_layer_of_defects_shifts_them_eV": {"valence": -4.04, "conduction": 0.54}, "peaks_that_it_adds_in_that_gap": [{"eV": -1.22, "state": "filled", "states_on_the_near_atoms": 1.3, "mostly_on": ["Hf337", "Zr301", "Hf339"]}], "bader_electrons_gained_by_the_electrode": 0.02, "bader_charges": {"Hf337": 1.12, "Zr301": 2.38, "Hf339": 1.89}, "their_changes_from_the_clean_stack": {"Hf337": -0.73, "Zr301": -0.35, "Hf339": -0.3}, "spin_on_the_near_atoms_muB": 0.98, "shift_of_the_oxide's_bands_eV_by_distance_from_that_interface": {"4 Å": 0.01, "7 Å": 0.03, "9 Å": 0.03, "12 Å": 0.01, "14 Å": 0.0}}, "r²SCAN": {"oxide_edges_nearest_the_defect_in_the_clean_stack_eV": {"valence": -3.91, "conduction": 0.54}, "those_edges_as_the_layer_of_defects_shifts_them_eV": {"valence": -3.9, "conduction": 0.55}, "peaks_that_it_adds_in_that_gap": [{"eV": -1.12, "state": "filled", "states_on_the_near_atoms": 1.4, "mostly_on": ["Hf337", "Zr301", "Hf339"]}, {"eV": 0.39, "state": "empty", "states_on_the_near_atoms": 0.4, "mostly_on": ["Hf337", "Hf339"]}], "bader_electrons_gained_by_the_electrode": 0.03, "bader_charges": {"Hf337": 1.16, "Zr301": 2.35, "Hf339": 1.86}, "their_changes_from_the_clean_stack": {"Hf337": -0.7, "Zr301": -0.33, "Hf339": -0.32}, "spin_on_the_near_atoms_muB": 0.9, "shift_of_the_oxide's_bands_eV_by_distance_from_that_interface": {"4 Å": 0.01, "7 Å": 0.03, "9 Å": 0.03, "12 Å": 0.01, "14 Å": 0.0}}}, "run_times": ["search of the defect's forms with the learned potential PET-MAD, 5 runs (355 to 357 atoms): 140 to 655 s each on 16 vCPUs (AMD EPYC, Intel Xeon).", "relaxation with r²SCAN (356 atoms): 15 s on one H200.", "single point with r²SCAN, 5 runs (355 to 357 atoms): 2,033 to 3,450 s each on 32 vCPUs (AMD EPYC, Intel Xeon).", "relaxation with r²SCAN, 19 runs (355 to 357 atoms): 1,425 to 5,682 s each on 32 vCPUs (AMD EPYC, Intel Xeon).", "relaxation with r²SCAN (355 atoms): 74 s on one H100.", "relaxations with a learned potential, and not DFT, 5 runs (355 to 357 atoms): 7 to 12 s each on one shared H100.", "single point with r²SCAN, 2 runs (355 atoms): 107 to 118 s each on one H100.", "single point with r²SCAN, 5 runs (355 to 357 atoms): 122 to 243 s each on one H200.", "single point with HSE06, 7 runs (355 to 357 atoms): 126 to 2,699 s each on one H200.", "relaxation with HSE06 (356 atoms): 368 s on one H200.", "relaxation with HSE06, 4 runs (355 atoms): 271 to 373 s each on one H100.", "single point with HSE06, 2 runs (355 atoms): 650 to 669 s each on one H100.", "single point with LAK, 5 runs (355 to 357 atoms): 4,513 to 8,425 s each on 32 vCPUs (AMD EPYC, Intel Xeon).", "single point with LAK (355 atoms): 191 s on one H100.", "survey of an interstitial's places with the learned potential PET-MAD, 2 runs (357 atoms): 320 to 595 s each on 16 vCPUs (AMD EPYC).", "single point with PBEsol, 5 runs (355 to 357 atoms): 561 to 2,177 s each on 32 vCPUs (AMD EPYC, Intel Xeon)."]}